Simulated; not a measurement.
{"material": "amorphous SiO₂/largely crystalline HfO₂ with an oxide layer of 75% Ge and 25% Zr", "family": "dipole layers between amorphous silica and largely crystalline hafnia", "design": {"dopant": "Zr", "codopant": "Ge", "share": 75}, "added_cations_1e14_per_cm2": {"Ge": 5.44, "Zr": 1.81}, "method": "Learned potentials made this structure. NEP89 quenched the two films, and PET-MAD relaxed them, and then, with every mass set to 25 u, melted the middle of the stack at 5000 K, held it at 3200 K for 4.5 ps, cooled it to 1400 K in 9 ps and then to 100 K, and relaxed it. r²SCAN at 500 eV (PAW, Γ point, dipole correction) then relaxed it for up to 12 steps, towards 0.12 eV/Å. Atoms tagged 0 stayed where the potentials put them, and those tagged 2 moved as one body. The undoped stacks' and crystalline oxides' values were calculated beforehand in the DFT code, with the same PAW files. A threshold shift is the vacuum step of a blank, which is the same stack with a layer of HfO₂, less this stack's.", "check_against_measurements": "This method missed its check: for six elements, differences between mean shifts were 0.32 V off, where 0.25 was allowed and predicting no change gives 0.44. That supports a large change's direction, and not its size. The other quantities are unchecked. No measured shift was compared for Ge. No measured shift was compared for Zr.", "limits": "There is no silicon channel, gate metal or fixed charge, and the layer was put at the interface by hand. The potentials have no explicit long-range electrostatics. PET-MAD's energies favour large dipoles more than r²SCAN's do, so it probably exaggerates differences between layers. The slab's free faces can set its gap. The melt's height is fixed by an assumed volume for each oxide, which the added thickness mostly repeats.", "note": "This is one small glass. Its step scatters from glass to glass by 0.6 to 1.2 V, depending on the layer, so only the mean of many is a prediction. A state's shares are as the DFT code divides it among the atoms, and another division would give other shares.", "zero_of_the_shifts": "The blank only adds HfO₂ to HfO₂, which should shift nothing, yet its vacuum step lies 0.26 ± 0.05 V from that of the stack with no layer, for an unknown cause. So the zero of these shifts is unsure by about that much, and those from the blank were mostly more negative than the measured ones. This layer's mean shift is negative from the blank and positive from the stack with no layer, so the calculation doesn't show which way it moves a threshold.", "threshold_shift_of_all_cells_V": {"mean": -0.076, "standard_error": 0.07, "cells": 124, "mean_from_the_stack_with_no_layer": 0.179}, "r2SCAN": {"vacuum_step_hafnia_less_silica_eV": -1.311, "slab_gap_eV": 4.326, "highest_filled_state_shares": {"Si": 0.0, "O": 0.94, "Hf": 0.04, "Ge": 0.01, "Zr": 0.01}, "lowest_empty_state_shares": {"Si": 0.03, "O": 0.57, "Hf": 0.16, "Ge": 0.22, "Zr": 0.02}, "threshold_shift_V": -0.093, "largest_force_left_eV_per_angstrom": 0.101, "dopants": {"Ge": {"effective_coordination_number": 4.56, "oxygen_bond_angstrom": 1.801, "share_of_its_oxygens_on_Si": 0.28, "share_of_its_oxygens_on_Hf": 0.56}, "Zr": {"effective_coordination_number": 4.7, "oxygen_bond_angstrom": 2.064, "share_of_its_oxygens_on_Si": 0.25, "share_of_its_oxygens_on_Hf": 0.58}}, "Si_O_Si_bridges": 44, "oxygens_on_one_Si": 8, "O_O_bonds": 0}, "structure_from_the_learned_potentials": {"cell_angstrom": [10.5, 10.5, 29.0], "elements": "Si O Si O O Si Si O Si O O O O Si O Si O O O O Si O Si O O Si Si Si O O O O Si O O Si O O O Si O O O Si O Si O O O O O O O Si Si O O O O O O O Si Si Si O Si O O Si O O O Hf O O O Hf Hf O Hf O O O O O O O O O O Hf O O O Hf O O O Hf O O O O O Hf O O O Hf O Hf O Hf Hf O Hf O O O O O Hf Hf O Hf Hf O O O Hf O Hf Hf O O Hf O O O Hf O Hf Hf O Ge Ge Zr O O O O Ge Ge O O O Ge O O Ge O Zr O O O O O", "tags": "000011000110111111111010000111101010110101001101010011001110000000001100122111212212122122211111112122112221221221221211122211112212211221222111111111111111111111111111", "positions_angstrom": [[4.75, 7.036, 8.583], [2.42, 5.132, 5.837], [0.911, 1.338, 6.102], [9.968, 1.146, 5.333], [8.045, 1.462, 11.946], [7.408, 5.716, 9.247], [4.015, 5.354, 6.215], [6.361, 6.863, 8.793], [9.177, 10.267, 5.766], [10.358, 8.292, 9.882], [2.613, 0.666, 10.816], [8.077, 5.046, 7.936], [2.978, 5.828, 12.066], [3.52, 1.335, 11.979], [6.506, 4.851, 10.29], [10.323, 8.598, 11.493], [3.395, 4.4, 9.996], [1.208, 6.58, 14.586], [4.413, 0.437, 9.072], [2.209, 9.011, 9.178], [1.935, 4.708, 9.336], [4.184, 5.686, 7.824], [3.32, 9.994, 9.894], [8.884, 2.545, 8.048], [4.571, 6.675, 5.427], [6.017, 2.934, 6.19], [1.333, 4.062, 6.431], [6.69, 0.725, 11.432], [1.285, 8.167, 12.079], [7.543, 5.601, 12.622], [3.171, 2.87, 12.023], [9.097, 10.41, 7.406], [0.452, 3.821, 11.962], [2.568, 8.235, 5.446], [1.533, 4.039, 13.163], [8.727, 3.839, 7.075], [10.019, 10.114, 11.968], [6.816, 1.084, 9.841], [7.56, 3.459, 5.985], [8.849, 6.115, 11.817], [10.188, 4.301, 6.438], [5.161, 1.169, 11.901], [1.618, 2.688, 5.596], [0.97, 7.788, 8.799], [1.399, 6.25, 9.041], [9.555, 1.088, 11.463], [4.386, 8.223, 7.523], [10.448, 2.29, 12.059], [6.209, 0.022, 7.442], [9.706, 0.921, 9.861], [0.701, 8.116, 7.264], [10.209, 9.089, 5.246], [0.937, 4.055, 10.442], [3.614, 4.373, 11.614], [6.171, 10.5, 5.812], [0.667, 1.459, 7.702], [8.626, 6.199, 10.201], [5.099, 4.378, 12.283], [3.841, 7.035, 9.865], [5.818, 1.536, 5.351], [7.659, 10.104, 5.236], [1.819, 3.884, 7.952], [4.148, 8.184, 5.9], [5.887, 1.155, 8.552], [1.2, 8.951, 5.96], [4.926, 4.071, 5.798], [9.696, 1.158, 8.292], [5.078, 9.391, 5.311], [9.911, 5.002, 12.233], [6.178, 5.458, 11.792], [1.77, 10.483, 5.972], [5.759, 2.565, 7.761], [3.986, 9.294, 18.0], [4.287, 2.523, 23.34], [0.286, 9.527, 21.751], [6.526, 5.897, 18.155], [3.553, 8.012, 13.299], [5.379, 9.607, 19.642], [6.952, 7.773, 22.237], [0.655, 1.232, 17.799], [4.289, 6.022, 23.338], [3.143, 0.774, 23.761], [9.47, 0.772, 19.932], [5.586, 7.772, 23.709], [0.48, 3.668, 17.756], [0.288, 6.025, 21.751], [5.537, 9.526, 21.753], [3.209, 0.492, 13.372], [0.334, 4.273, 23.706], [8.062, 2.523, 21.948], [8.065, 6.024, 21.946], [10.181, 2.383, 16.338], [6.662, 7.866, 19.996], [8.754, 2.899, 19.089], [1.27, 4.298, 20.044], [5.185, 6.097, 19.616], [6.367, 2.646, 18.173], [1.51, 0.77, 20.094], [8.393, 4.274, 23.759], [0.166, 6.095, 19.717], [5.534, 2.525, 21.752], [3.145, 7.774, 23.76], [8.6, 1.339, 16.641], [1.546, 7.626, 20.11], [0.283, 2.522, 21.748], [9.538, 2.522, 23.336], [3.142, 4.274, 23.764], [3.161, 2.586, 18.226], [5.584, 4.272, 23.708], [9.541, 9.523, 23.339], [6.67, 0.721, 20.133], [9.538, 6.022, 23.336], [0.336, 0.775, 23.708], [2.45, 4.522, 17.996], [1.702, 4.274, 22.235], [2.815, 9.524, 21.949], [2.601, 0.607, 18.245], [5.537, 6.023, 21.752], [5.624, 0.434, 14.635], [9.502, 7.77, 19.909], [8.71, 7.198, 16.629], [8.395, 0.776, 23.763], [4.289, 9.524, 23.338], [6.952, 0.774, 22.238], [6.606, 4.303, 20.097], [10.488, 9.567, 19.598], [8.055, 7.62, 18.455], [1.45, 9.299, 14.766], [2.812, 2.524, 21.95], [2.816, 6.023, 21.949], [5.002, 2.635, 19.617], [5.585, 0.775, 23.71], [1.701, 0.773, 22.234], [5.177, 9.967, 16.278], [6.462, 9.929, 17.859], [8.063, 9.524, 21.955], [1.703, 7.774, 22.235], [4.152, 0.751, 19.644], [8.394, 7.771, 23.763], [0.336, 7.775, 23.707], [6.951, 4.274, 22.235], [10.379, 4.278, 15.229], [7.976, 0.908, 18.485], [0.187, 2.424, 19.537], [0.922, 1.602, 14.964], [3.872, 7.354, 11.584], [2.136, 0.414, 14.808], [5.227, 9.52, 13.333], [2.603, 4.493, 15.964], [6.747, 9.734, 12.038], [4.09, 9.158, 11.141], [0.924, 6.143, 17.862], [2.822, 7.979, 18.785], [7.524, 4.164, 18.447], [3.461, 6.423, 18.191], [8.326, 4.124, 16.814], [5.314, 8.484, 15.107], [1.846, 7.96, 13.733], [1.563, 9.211, 18.262], [5.574, 6.969, 11.903], [1.478, 4.826, 14.691], [9.267, 7.615, 12.233], [9.715, 5.556, 16.728], [4.143, 7.929, 20.047], [8.921, 5.609, 18.803], [4.05, 4.43, 19.558], [3.24, 0.425, 16.193], [8.905, 9.505, 18.304]]}, "structure_after_r2SCAN": {"cell_angstrom": [10.5, 10.5, 29.0], "elements": "Si O Si O O Si Si O Si O O O O Si O Si O O O O Si O Si O O Si Si Si O O O O Si O O Si O O O Si O O O Si O Si O O O O O O O Si Si O O O O O O O Si Si Si O Si O O Si O O O Hf O O O Hf Hf O Hf O O O O O O O O O O Hf O O O Hf O O O Hf O O O O O Hf O O O Hf O Hf O Hf Hf O Hf O O O O O Hf Hf O Hf Hf O O O Hf O Hf Hf O O Hf O O O Hf O Hf Hf O Ge Ge Zr O O O O Ge Ge O O O Ge O O Ge O Zr O O O O O", "tags": "000011000110111111111010000111101010110101001101010011001110000000001100122111212212122122211111112122112221221221221211122211112212211221222111111111111111111111111111", "positions_angstrom": [[4.75, 7.036, 8.583], [2.42, 5.132, 5.837], [0.911, 1.338, 6.102], [9.968, 1.146, 5.333], [8.023, 1.491, 11.946], [7.404, 5.714, 9.243], [4.015, 5.354, 6.215], [6.361, 6.863, 8.793], [9.177, 10.267, 5.766], [10.354, 8.297, 9.878], [2.588, 0.692, 10.773], [8.077, 5.046, 7.936], [2.967, 5.868, 12.06], [3.477, 1.377, 11.936], [6.506, 4.842, 10.282], [10.31, 8.617, 11.483], [3.389, 4.436, 9.994], [1.161, 6.683, 14.546], [4.41, 0.439, 9.063], [2.202, 9.015, 9.166], [1.928, 4.713, 9.333], [4.184, 5.686, 7.824], [3.308, 10.005, 9.88], [8.884, 2.545, 8.048], [4.571, 6.675, 5.427], [6.017, 2.934, 6.19], [1.333, 4.062, 6.431], [6.662, 0.757, 11.437], [1.286, 8.241, 12.065], [7.533, 5.599, 12.6], [3.124, 2.907, 11.994], [9.097, 10.41, 7.406], [0.448, 3.833, 11.962], [2.568, 8.235, 5.446], [1.514, 4.072, 13.176], [8.727, 3.839, 7.075], [9.972, 10.126, 11.964], [6.808, 1.078, 9.844], [7.56, 3.459, 5.985], [8.842, 6.121, 11.808], [10.188, 4.301, 6.438], [5.12, 1.211, 11.867], [1.618, 2.688, 5.596], [0.97, 7.788, 8.799], [1.396, 6.251, 9.035], [9.531, 1.106, 11.459], [4.386, 8.223, 7.523], [10.442, 2.3, 12.046], [6.209, 0.022, 7.442], [9.689, 0.926, 9.861], [0.701, 8.116, 7.264], [10.209, 9.089, 5.246], [0.932, 4.064, 10.44], [3.59, 4.412, 11.614], [6.171, 10.5, 5.812], [0.667, 1.459, 7.702], [8.618, 6.203, 10.196], [5.077, 4.391, 12.272], [3.849, 7.068, 9.864], [5.818, 1.536, 5.351], [7.659, 10.104, 5.236], [1.819, 3.884, 7.952], [4.148, 8.184, 5.9], [5.887, 1.155, 8.552], [1.2, 8.951, 5.96], [4.926, 4.071, 5.798], [9.696, 1.158, 8.292], [5.078, 9.391, 5.311], [9.904, 5.012, 12.225], [6.166, 5.458, 11.777], [1.77, 10.483, 5.972], [5.759, 2.565, 7.761], [3.892, 9.538, 17.994], [4.177, 2.781, 23.322], [0.176, 9.785, 21.734], [6.451, 6.148, 18.152], [3.553, 8.046, 13.308], [5.285, 9.858, 19.628], [6.842, 8.031, 22.22], [0.566, 1.446, 17.784], [4.179, 6.28, 23.321], [3.033, 1.032, 23.744], [9.369, 1.021, 19.909], [5.476, 8.03, 23.692], [0.403, 3.877, 17.725], [0.178, 6.283, 21.734], [5.427, 9.784, 21.736], [3.127, 0.55, 13.331], [0.224, 4.531, 23.689], [7.952, 2.781, 21.931], [7.955, 6.281, 21.929], [10.113, 2.552, 16.307], [6.566, 8.121, 19.964], [8.658, 3.147, 19.08], [1.177, 4.536, 20.023], [5.088, 6.345, 19.603], [6.266, 2.902, 18.153], [1.402, 1.027, 20.072], [8.283, 4.531, 23.742], [0.096, 6.335, 19.702], [5.424, 2.782, 21.735], [3.035, 8.032, 23.743], [8.51, 1.568, 16.632], [1.468, 7.859, 20.095], [0.173, 2.78, 21.731], [9.428, 2.78, 23.319], [3.032, 4.532, 23.747], [3.092, 2.807, 18.209], [5.474, 4.53, 23.692], [9.431, 9.78, 23.322], [6.55, 1.001, 20.12], [9.428, 6.28, 23.319], [0.226, 1.032, 23.691], [2.375, 4.743, 17.984], [1.592, 4.531, 22.218], [2.705, 9.782, 21.932], [2.508, 0.851, 18.247], [5.427, 6.281, 21.734], [5.53, 0.614, 14.571], [9.43, 8.001, 19.882], [8.69, 7.402, 16.64], [8.285, 1.033, 23.746], [4.179, 9.782, 23.321], [6.842, 1.031, 22.221], [6.515, 4.556, 20.082], [10.371, 9.819, 19.575], [7.982, 7.806, 18.446], [1.437, 9.39, 14.75], [2.702, 2.782, 21.933], [2.706, 6.28, 21.932], [4.917, 2.859, 19.606], [5.475, 1.033, 23.693], [1.591, 1.031, 22.217], [5.066, 10.238, 16.266], [6.329, 10.266, 17.839], [7.954, 9.782, 21.938], [1.593, 8.031, 22.218], [4.036, 0.982, 19.659], [8.284, 8.028, 23.746], [0.226, 8.033, 23.69], [6.841, 4.531, 22.218], [10.315, 4.429, 15.204], [7.865, 1.16, 18.468], [0.082, 2.674, 19.525], [0.791, 1.69, 14.91], [3.876, 7.386, 11.585], [2.039, 0.538, 14.768], [5.138, 9.638, 13.35], [2.532, 4.653, 15.96], [6.692, 9.781, 12.078], [4.064, 9.19, 11.148], [0.851, 6.345, 17.845], [2.734, 8.226, 18.776], [7.434, 4.404, 18.425], [3.371, 6.662, 18.182], [8.227, 4.368, 16.796], [5.181, 8.697, 15.179], [1.841, 8.053, 13.719], [1.467, 9.447, 18.256], [5.57, 6.969, 11.884], [1.424, 4.936, 14.665], [9.276, 7.615, 12.229], [9.664, 5.74, 16.708], [4.048, 8.181, 20.043], [8.858, 5.824, 18.803], [3.966, 4.663, 19.551], [3.123, 0.648, 16.158], [8.759, 9.736, 18.32]]}, "run_times": ["melt and quench of 2 cells with the learned potential PET-MAD, 64 runs (168 atoms): 2,061 to 5,232 s each on 4 vCPUs (AMD EPYC, Intel Xeon).", "r²SCAN relaxation, 128 runs (168 atoms): 105 to 713 s each on 16 vCPUs (AMD EPYC, Intel Xeon).", "HSE06 single point, 3 runs (168 atoms): 410 to 518 s each on 16 vCPUs (AMD EPYC)."]}